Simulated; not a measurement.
{"series": "Single H atoms in oxygen vacancies in amorphous In–Ga–Zn oxide (In:Ga:Zn = 2:1:1)", "what_changes": "the site, named by the metals about the O that was taken out", "about": "These values are gathered from the members' own records, and the series may have further members that aren't given here. A pair of members is compared in the methods that have both. The methods disagree on it if two put it in opposite orders, each by more than any stated margin, and it's otherwise too close to tell if one is within that margin. Signs are counted likewise. A percentage is null where the mean size is within the margin. Agreement between methods doesn't show that they're right.", "quantities": [{"quantity": "the level (+1/−1) from the conduction edge, in eV"}, {"quantity": "the level (+1/−1) from the conduction edge once each charge has made the most downhill of its lowest few hops, if any, in eV"}, {"quantity": "the formation energy at charge +1, in eV"}, {"quantity": "the formation energy at charge −1, in eV"}, {"quantity": "the energy of filling the same site's vacancy from H₂, from charge 0 to +1, for each H and with electrons at the conduction edge, in eV", "methods_and_checks": ["Plane-wave PAW DFT, in periodic amorphous cells of about 72 metal atoms that a learned potential quenched and r²SCAN relaxed. r²SCAN found the structures, and the hybrids are single points there. DD-PBE0 has 1/ε∞ of exact exchange, and HISS is a double range-separated hybrid. \"HSE06, relaxed\" is no single point, but has each structure converged again in HSE06. At each charge DFT relaxed starting structures about the site, and for a full shell that stayed there a learned potential proposed more. The lowest form at the site was taken, which needn't be the lowest in the cell. Where hops were searched, it then settled, step by step, into any lower minimum that it reaches with its electrons kept, either over less than 0.2 eV or, if that minimum is no hop away, by a way no higher than its lowest hop. Values are for the settled form unless they say otherwise. Only forms with the H on metal were searched, and a hydroxyl beside trapped electrons may lie lower. Further electrons count as the defect's if a metal within 4.2 Å of the H has a good share of them, so their trap may be a new bond beside it. Some starts at −1 moved metals or an O by 1 to 3 Å to make room for one, and how fast such a form arises is unknown. The learned potential followed up only the first round of those starts, and only where that gave a new or lower form. A formation energy has the Fermi level at the conduction edge, counts O from ½O₂ and H from ½H₂ at rest, and has Kumagai and Oba's correction for a charge's images. A level (q/q′) is the Fermi level at which those charges tie. Levels are counted from the same method's conduction edge in the perfect cell, with its atoms at rest, so a negative one is in the gap and a positive one in the band. A site that has no such form, as one that traps nothing, has no value. From each method's conduction edge, 29 levels lay on average 0.57 eV higher in r²SCAN than in the RPA with G₀W₀'s edge, and 0.40 higher in HSE06 (19 and 14% of G₀W₀'s gap). DD-PBE0's and HISS's differed from the RPA's by 2 and 5% of it (root mean squares), though their gaps are 17% wider. In a larger sample r²SCAN's offset from the RPA was about 60% greater in Ga₂O₃ than in In-rich films, and HSE06's 35% (from seven and eight levels), so both probably understate a fall in levels with Ga. Shallow forms may ionise in a larger cell, and are commonest in films with little Ga. We found no measured thermodynamic level or formation energy of this defect in an amorphous film, so those and their trends with composition are unchecked. In crystalline ZnO, r²SCAN makes H on an O site a shallow donor, as is observed. Five of hydrogen's harmonic wavenumbers in crystalline ZnO and In₂O₃ were 5.3% from measured ones in r²SCAN (root mean square, with the stretches' anharmonicity taken out), which just misses our bar of 5%. This defect's two were 8% low and 5% high. HSE06's gap of amorphous InGaZnO₄ is 21% under measured ones, and DD-PBE0's and HISS's are 8 to 9% over."], "members": [{"member": "cell 1, site 106 (In4)", "r²SCAN": -0.26, "HSE06": 0.04, "DD-PBE0": 0.39, "HISS": 0.29, "HSE06, relaxed": 0.08}, {"member": "cell 1, site 144 (In3Zn)", "r²SCAN": -0.24, "HSE06": -0.01, "DD-PBE0": 0.33, "HISS": 0.19, "HSE06, relaxed": 0.02}, {"member": "cell 1, site 74 (In2Zn2)", "r²SCAN": -0.95, "HSE06": -0.76, "DD-PBE0": -0.44, "HISS": -0.69, "HSE06, relaxed": -0.73}, {"member": "cell 2, site 107 (In3Zn)", "r²SCAN": -0.45, "HSE06": -0.18, "DD-PBE0": 0.16, "HISS": 0.07, "HSE06, relaxed": -0.13}, {"member": "cell 2, site 152 (InGa2)", "r²SCAN": -0.5, "HSE06": -0.3, "DD-PBE0": 0.04, "HISS": -0.09, "HSE06, relaxed": -0.27}, {"member": "cell 2, site 155 (In2GaZn)", "note": "The bare vacancy is shallow in r²SCAN.", "r²SCAN": -1.16, "HSE06": -1.0, "DD-PBE0": -0.69, "HISS": -0.93, "HSE06, relaxed": -0.94}, {"member": "cell 3, site 115 (In3Zn)", "r²SCAN": -0.74, "HSE06": -0.56, "DD-PBE0": -0.23, "HISS": -0.44, "HSE06, relaxed": -0.49}, {"member": "cell 3, site 140 (GaZn2)", "r²SCAN": -0.77, "HSE06": -0.63, "DD-PBE0": -0.3, "HSE06, relaxed": -0.59}, {"member": "cell 3, site 146 (InGaZn)", "r²SCAN": -0.86, "HSE06": -0.63, "DD-PBE0": -0.26, "HISS": -0.21}, {"member": "cell 4, site 151 (Ga2Zn)", "r²SCAN": -1.05, "HSE06": -0.88, "DD-PBE0": -0.56, "HISS": -0.81, "HSE06, relaxed": -0.84}, {"member": "cell 4, site 79 (In2Ga)", "r²SCAN": -0.75, "HSE06": -0.6, "DD-PBE0": -0.27, "HISS": -0.48, "HSE06, relaxed": -0.56}, {"member": "cell 5, site 146 (InGaZn)", "r²SCAN": -0.83, "HSE06": -0.63, "DD-PBE0": -0.28, "HISS": -0.48, "HSE06, relaxed": -0.59}, {"member": "cell 5, site 77 (In2Zn2)", "r²SCAN": -0.61, "HSE06": -0.35, "DD-PBE0": 0.0, "HISS": -0.13, "HSE06, relaxed": -0.32}, {"member": "cell 5, site 92 (In3Ga)", "r²SCAN": -0.54, "HSE06": -0.28, "DD-PBE0": 0.06, "HISS": -0.1, "HSE06, relaxed": -0.24}, {"member": "cell 6, site 131 (In3)", "r²SCAN": -0.26, "HSE06": -0.13, "DD-PBE0": 0.2, "HISS": -0.04, "HSE06, relaxed": -0.09}, {"member": "cell 6, site 140 (InGaZn)", "r²SCAN": -0.54, "HSE06": -0.33, "DD-PBE0": 0.01, "HISS": -0.13, "HSE06, relaxed": -0.28}, {"member": "cell 6, site 99 (In2Ga)", "r²SCAN": -0.31, "HSE06": 0.07, "DD-PBE0": 0.43, "HISS": 0.47, "HSE06, relaxed": 0.1}, {"member": "cell 7, site 149 (In3Zn)", "note": "The bare vacancy is shallow in r²SCAN.", "r²SCAN": -1.02, "HSE06": -0.95, "DD-PBE0": -0.65, "HISS": -0.94, "HSE06, relaxed": -0.89}, {"member": "cell 7, site 160 (Ga2Zn)", "r²SCAN": -0.73, "HSE06": -0.56, "DD-PBE0": -0.23, "HISS": -0.45, "HSE06, relaxed": -0.53}, {"member": "cell 7, site 90 (InGa2)", "r²SCAN": -0.64, "HSE06": -0.42, "DD-PBE0": -0.08, "HISS": -0.22, "HSE06, relaxed": -0.37}, {"member": "cell 8, site 126 (InGa2)", "r²SCAN": -1.03, "HSE06": -0.85, "DD-PBE0": -0.51, "HISS": -0.69, "HSE06, relaxed": -0.81}, {"member": "cell 8, site 147 (InGa2Zn)", "r²SCAN": -0.69, "HSE06": -0.46, "DD-PBE0": -0.11, "HISS": -0.15, "HSE06, relaxed": -0.42}, {"member": "cell 8, site 152 (In3Zn)", "r²SCAN": -0.13, "HSE06": 0.07, "DD-PBE0": 0.4, "HISS": 0.21, "HSE06, relaxed": 0.1}]}, {"quantity": "the energy of filling the same site's vacancy from H₂, from charge +2 to +1, for each H and with electrons at the conduction edge, in eV", "methods_and_checks": ["Plane-wave PAW DFT, in periodic amorphous cells of about 72 metal atoms that a learned potential quenched and r²SCAN relaxed. r²SCAN found the structures, and the hybrids are single points there. DD-PBE0 has 1/ε∞ of exact exchange, and HISS is a double range-separated hybrid. \"HSE06, relaxed\" is no single point, but has each structure converged again in HSE06. At each charge DFT relaxed starting structures about the site, and for a full shell that stayed there a learned potential proposed more. The lowest form at the site was taken, which needn't be the lowest in the cell. Where hops were searched, it then settled, step by step, into any lower minimum that it reaches with its electrons kept, either over less than 0.2 eV or, if that minimum is no hop away, by a way no higher than its lowest hop. Values are for the settled form unless they say otherwise. Only forms with the H on metal were searched, and a hydroxyl beside trapped electrons may lie lower. Further electrons count as the defect's if a metal within 4.2 Å of the H has a good share of them, so their trap may be a new bond beside it. Some starts at −1 moved metals or an O by 1 to 3 Å to make room for one, and how fast such a form arises is unknown. The learned potential followed up only the first round of those starts, and only where that gave a new or lower form. A formation energy has the Fermi level at the conduction edge, counts O from ½O₂ and H from ½H₂ at rest, and has Kumagai and Oba's correction for a charge's images. A level (q/q′) is the Fermi level at which those charges tie. Levels are counted from the same method's conduction edge in the perfect cell, with its atoms at rest, so a negative one is in the gap and a positive one in the band. A site that has no such form, as one that traps nothing, has no value. From each method's conduction edge, 29 levels lay on average 0.57 eV higher in r²SCAN than in the RPA with G₀W₀'s edge, and 0.40 higher in HSE06 (19 and 14% of G₀W₀'s gap). DD-PBE0's and HISS's differed from the RPA's by 2 and 5% of it (root mean squares), though their gaps are 17% wider. In a larger sample r²SCAN's offset from the RPA was about 60% greater in Ga₂O₃ than in In-rich films, and HSE06's 35% (from seven and eight levels), so both probably understate a fall in levels with Ga. Shallow forms may ionise in a larger cell, and are commonest in films with little Ga. We found no measured thermodynamic level or formation energy of this defect in an amorphous film, so those and their trends with composition are unchecked. In crystalline ZnO, r²SCAN makes H on an O site a shallow donor, as is observed. Five of hydrogen's harmonic wavenumbers in crystalline ZnO and In₂O₃ were 5.3% from measured ones in r²SCAN (root mean square, with the stretches' anharmonicity taken out), which just misses our bar of 5%. This defect's two were 8% low and 5% high. HSE06's gap of amorphous InGaZnO₄ is 21% under measured ones, and DD-PBE0's and HISS's are 8 to 9% over."], "members": [{"member": "cell 1, site 106 (In4)", "r²SCAN": -0.33, "HSE06": -0.67, "DD-PBE0": -1.08, "HISS": -1.33, "HSE06, relaxed": -0.69}, {"member": "cell 1, site 144 (In3Zn)", "r²SCAN": -0.87, "HSE06": -1.04, "DD-PBE0": -1.43, "HISS": -1.53, "HSE06, relaxed": -1.07}, {"member": "cell 1, site 74 (In2Zn2)", "r²SCAN": -0.49, "HSE06": -0.54, "DD-PBE0": -0.91, "HISS": -0.81, "HSE06, relaxed": -0.57}, {"member": "cell 2, site 107 (In3Zn)", "r²SCAN": -0.32, "HSE06": -0.45, "DD-PBE0": -0.84, "HISS": -0.89, "HSE06, relaxed": -0.5}, {"member": "cell 2, site 152 (InGa2)", "r²SCAN": 0.37, "HSE06": 0.28, "DD-PBE0": -0.09, "HISS": -0.07, "HSE06, relaxed": 0.22}, {"member": "cell 2, site 155 (In2GaZn)", "r²SCAN": 0.03, "HSE06": -0.12, "DD-PBE0": -0.5, "HISS": -0.52, "HSE06, relaxed": -0.17}, {"member": "cell 3, site 115 (In3Zn)", "r²SCAN": -0.17, "HSE06": -0.28, "DD-PBE0": -0.66, "HISS": -0.72, "HSE06, relaxed": -0.32}, {"member": "cell 3, site 140 (GaZn2)", "r²SCAN": -0.56, "HSE06": -0.58, "DD-PBE0": -0.97, "HISS": -1.07, "HSE06, relaxed": -0.65}, {"member": "cell 3, site 146 (InGaZn)", "r²SCAN": 0.04, "HSE06": -0.12, "DD-PBE0": -0.51, "HISS": -0.61, "HSE06, relaxed": -0.17}, {"member": "cell 4, site 151 (Ga2Zn)", "r²SCAN": -0.53, "HSE06": -0.57, "DD-PBE0": -0.95, "HISS": -0.96, "HSE06, relaxed": -0.6}, {"member": "cell 4, site 79 (In2Ga)", "r²SCAN": -0.16, "HSE06": -0.33, "DD-PBE0": -0.71, "HISS": -0.78, "HSE06, relaxed": -0.36}, {"member": "cell 5, site 146 (InGaZn)", "r²SCAN": -0.72, "HSE06": -0.92, "HISS": -1.44, "HSE06, relaxed": -0.93}, {"member": "cell 5, site 77 (In2Zn2)", "r²SCAN": -0.71, "HSE06": -0.94, "HISS": -1.44, "HSE06, relaxed": -0.94}, {"member": "cell 5, site 92 (In3Ga)", "r²SCAN": -0.16, "HSE06": -0.44, "DD-PBE0": -0.86, "HISS": -1.12, "HSE06, relaxed": -0.47}, {"member": "cell 6, site 131 (In3)", "r²SCAN": -0.45, "HSE06": -0.64, "DD-PBE0": -1.02, "HISS": -1.1, "HSE06, relaxed": -0.67}, {"member": "cell 6, site 140 (InGaZn)", "r²SCAN": -0.68, "HSE06": -0.98, "DD-PBE0": -1.41, "HISS": -1.78, "HSE06, relaxed": -1.01}, {"member": "cell 6, site 99 (In2Ga)", "r²SCAN": -0.82, "HSE06": -0.93, "DD-PBE0": -1.3, "HSE06, relaxed": -0.98}, {"member": "cell 7, site 149 (In3Zn)", "r²SCAN": 0.35, "HSE06": 0.17, "DD-PBE0": -0.21, "HISS": -0.25, "HSE06, relaxed": 0.16}, {"member": "cell 7, site 160 (Ga2Zn)", "r²SCAN": 0.45, "HSE06": 0.22, "DD-PBE0": -0.17, "HISS": -0.3, "HSE06, relaxed": 0.2}, {"member": "cell 7, site 90 (InGa2)", "r²SCAN": -0.1, "HSE06": -0.38, "DD-PBE0": -0.78, "HISS": -0.96, "HSE06, relaxed": -0.38}, {"member": "cell 8, site 126 (InGa2)", "r²SCAN": 0.07, "HSE06": -0.12, "DD-PBE0": -0.51, "HISS": -0.65, "HSE06, relaxed": -0.14}, {"member": "cell 8, site 147 (InGa2Zn)", "r²SCAN": -0.43, "HSE06": -0.65, "DD-PBE0": -1.03, "HISS": -1.1, "HSE06, relaxed": -0.67}, {"member": "cell 8, site 152 (In3Zn)", "r²SCAN": -0.1, "HSE06": -0.27, "DD-PBE0": -0.65, "HISS": -0.71, "HSE06, relaxed": -0.3}]}, {"quantity": "the barrier of the lowest hop found at charge +1 (from H on metal to a hydroxyl), in eV", "methods_and_checks": ["Plane-wave PAW DFT, in periodic amorphous cells of about 72 metal atoms that a learned potential quenched and r²SCAN relaxed. r²SCAN found the structures, and the hybrids are single points there. DD-PBE0 has 1/ε∞ of exact exchange, and HISS is a double range-separated hybrid. \"HSE06, relaxed\" is no single point, but has each structure converged again in HSE06. At each charge DFT relaxed starting structures about the site, and for a full shell that stayed there a learned potential proposed more. The lowest form at the site was taken, which needn't be the lowest in the cell. Where hops were searched, it then settled, step by step, into any lower minimum that it reaches with its electrons kept, either over less than 0.2 eV or, if that minimum is no hop away, by a way no higher than its lowest hop. Values are for the settled form unless they say otherwise. Only forms with the H on metal were searched, and a hydroxyl beside trapped electrons may lie lower. Further electrons count as the defect's if a metal within 4.2 Å of the H has a good share of them, so their trap may be a new bond beside it. Some starts at −1 moved metals or an O by 1 to 3 Å to make room for one, and how fast such a form arises is unknown. The learned potential followed up only the first round of those starts, and only where that gave a new or lower form. A hop moves an O or H by over 1.5 Å to another site, or changes what an H is bonded to. It keeps any trapped electrons at every minimum and saddle on its way, and in r²SCAN has a barrier back of at least 0.15 eV. Its barrier is r²SCAN's highest saddle over the start, with no zero-point energy or correction for images. Where it has several, those within 0.1 eV of that one were tested too, and some lower ones, as where its prefactor is large. Its rate adds the waiting time over any of them that lengthens the wait by a quarter or more in some method. An untested one may still be the slowest. A rate is along that one way, and counts no time in any minimum but the start. A hop's end may fall further. A single hop may be undone, so these aren't the activation energies of diffusion. A hop is a site's lowest of its sort in r²SCAN, even where the defect would sooner ionise. A site has no value where none of that sort was converged, and may have none where its search suggests a lower one, so those that have one needn't be typical. Nor has it one in a method in which the hop is shallow, with a filled level at its start or a counted saddle over the conduction edge or within 0.3 eV of it. Against the RPA at the same structures, 36 barriers of defects with H were on average 12% lower in r²SCAN, and 7 to 8% in HSE06 and DD-PBE0, while HISS's scattered by 12%. For 24 of bare vacancies, the root mean square difference was 5% in HSE06 and DD-PBE0, 10% in r²SCAN and 14% in HISS. Converged again in cells eight times as large, in r²SCAN at the lower cutoff, 61 barriers moved by 0.10 eV (root mean square; 12% of their mean), and most where the defect rearranges the film widely. Nine more had saddles whose filled level lay over r²SCAN's conduction edge or within 0.3 eV of it, and at least four of those ionised. Even with their electrons kept at the defect, the nine fell by 25% on average (17% in HSE06 at those structures), and two by over 75%. We found no measured barrier or rate that is known to be this defect's, so these values are unchecked. Models of films' anneals and transistors' drift that were built on like calculations have missed their tests against measurements."], "members": [{"member": "cell 1, site 106 (In4)", "r²SCAN": 1.36, "HSE06": 1.44, "HISS": 1.67, "HSE06, relaxed": 1.43}, {"member": "cell 1, site 144 (In3Zn)", "r²SCAN": 1.26, "HSE06": 1.3, "DD-PBE0": 1.33, "HISS": 1.51, "HSE06, relaxed": 1.3}, {"member": "cell 1, site 74 (In2Zn2)", "DD-PBE0": 1.52, "HISS": 1.8}, {"member": "cell 2, site 107 (In3Zn)", "r²SCAN": 0.91, "HSE06": 0.93, "DD-PBE0": 0.97, "HISS": 1.12, "HSE06, relaxed": 0.93}, {"member": "cell 2, site 152 (InGa2)", "r²SCAN": 1.01, "HSE06": 1.08, "DD-PBE0": 1.1, "HISS": 1.27, "HSE06, relaxed": 1.09}, {"member": "cell 2, site 155 (In2GaZn)", "r²SCAN": 1.11, "HSE06": 1.15, "DD-PBE0": 1.18, "HISS": 1.33, "HSE06, relaxed": 1.15}, {"member": "cell 3, site 115 (In3Zn)", "DD-PBE0": 1.51, "HISS": 1.71}, {"member": "cell 3, site 140 (GaZn2)", "HSE06": 1.38, "DD-PBE0": 1.41, "HISS": 1.62, "HSE06, relaxed": 1.39}, {"member": "cell 3, site 146 (InGaZn)", "r²SCAN": 1.28, "HSE06": 1.33, "HISS": 1.36, "HSE06, relaxed": 1.29}, {"member": "cell 4, site 132 (InGaZn2)", "r²SCAN": 0.89, "HSE06": 0.97, "DD-PBE0": 1.0, "HISS": 1.21, "HSE06, relaxed": 0.97}, {"member": "cell 4, site 151 (Ga2Zn)", "r²SCAN": 1.6, "HSE06": 1.67, "DD-PBE0": 1.71, "HISS": 1.95, "HSE06, relaxed": 1.67}, {"member": "cell 4, site 79 (In2Ga)", "r²SCAN": 0.91, "HSE06": 0.98, "DD-PBE0": 1.03, "HISS": 1.28, "HSE06, relaxed": 0.98}, {"member": "cell 5, site 146 (InGaZn)", "r²SCAN": 1.26, "DD-PBE0": 1.38, "HISS": 1.63}, {"member": "cell 5, site 77 (In2Zn2)", "r²SCAN": 1.55, "HSE06": 1.64, "DD-PBE0": 1.68, "HISS": 1.94, "HSE06, relaxed": 1.64}, {"member": "cell 5, site 92 (In3Ga)", "r²SCAN": 1.38, "HSE06": 1.55, "DD-PBE0": 1.61, "HISS": 2.02, "HSE06, relaxed": 1.54}, {"member": "cell 6, site 131 (In3)", "r²SCAN": 1.04, "HSE06": 1.05, "DD-PBE0": 1.07, "HISS": 1.19, "HSE06, relaxed": 1.05}, {"member": "cell 6, site 140 (InGaZn)", "r²SCAN": 1.29, "HSE06": 1.38, "DD-PBE0": 1.41, "HISS": 1.64, "HSE06, relaxed": 1.38}, {"member": "cell 6, site 99 (In2Ga)", "r²SCAN": 0.71, "HSE06": 0.67, "DD-PBE0": 0.69, "HISS": 0.74, "HSE06, relaxed": 0.67}, {"member": "cell 7, site 160 (Ga2Zn)", "r²SCAN": 1.05, "HSE06": 1.17, "DD-PBE0": 1.21, "HISS": 1.45, "HSE06, relaxed": 1.17}, {"member": "cell 7, site 90 (InGa2)", "r²SCAN": 0.77, "HSE06": 0.76, "DD-PBE0": 0.78, "HISS": 0.84, "HSE06, relaxed": 0.76}, {"member": "cell 8, site 126 (InGa2)", "r²SCAN": 1.17, "HSE06": 1.21, "DD-PBE0": 1.25, "HISS": 1.48, "HSE06, relaxed": 1.21}, {"member": "cell 8, site 147 (InGa2Zn)", "r²SCAN": 1.31, "HSE06": 1.36, "DD-PBE0": 1.39, "HISS": 1.6, "HSE06, relaxed": 1.36}, {"member": "cell 8, site 152 (In3Zn)", "r²SCAN": 0.98, "HSE06": 1.05, "DD-PBE0": 1.09, "HISS": 1.31, "HSE06, relaxed": 1.05}]}, {"quantity": "the barrier of the lowest hop found at charge +1 (H moves among the metals), in eV", "methods_and_checks": ["Plane-wave PAW DFT, in periodic amorphous cells of about 72 metal atoms that a learned potential quenched and r²SCAN relaxed. r²SCAN found the structures, and the hybrids are single points there. DD-PBE0 has 1/ε∞ of exact exchange, and HISS is a double range-separated hybrid. \"HSE06, relaxed\" is no single point, but has each structure converged again in HSE06. At each charge DFT relaxed starting structures about the site, and for a full shell that stayed there a learned potential proposed more. The lowest form at the site was taken, which needn't be the lowest in the cell. Where hops were searched, it then settled, step by step, into any lower minimum that it reaches with its electrons kept, either over less than 0.2 eV or, if that minimum is no hop away, by a way no higher than its lowest hop. Values are for the settled form unless they say otherwise. Only forms with the H on metal were searched, and a hydroxyl beside trapped electrons may lie lower. Further electrons count as the defect's if a metal within 4.2 Å of the H has a good share of them, so their trap may be a new bond beside it. Some starts at −1 moved metals or an O by 1 to 3 Å to make room for one, and how fast such a form arises is unknown. The learned potential followed up only the first round of those starts, and only where that gave a new or lower form. A hop moves an O or H by over 1.5 Å to another site, or changes what an H is bonded to. It keeps any trapped electrons at every minimum and saddle on its way, and in r²SCAN has a barrier back of at least 0.15 eV. Its barrier is r²SCAN's highest saddle over the start, with no zero-point energy or correction for images. Where it has several, those within 0.1 eV of that one were tested too, and some lower ones, as where its prefactor is large. Its rate adds the waiting time over any of them that lengthens the wait by a quarter or more in some method. An untested one may still be the slowest. A rate is along that one way, and counts no time in any minimum but the start. A hop's end may fall further. A single hop may be undone, so these aren't the activation energies of diffusion. A hop is a site's lowest of its sort in r²SCAN, even where the defect would sooner ionise. A site has no value where none of that sort was converged, and may have none where its search suggests a lower one, so those that have one needn't be typical. Nor has it one in a method in which the hop is shallow, with a filled level at its start or a counted saddle over the conduction edge or within 0.3 eV of it. Against the RPA at the same structures, 36 barriers of defects with H were on average 12% lower in r²SCAN, and 7 to 8% in HSE06 and DD-PBE0, while HISS's scattered by 12%. For 24 of bare vacancies, the root mean square difference was 5% in HSE06 and DD-PBE0, 10% in r²SCAN and 14% in HISS. Converged again in cells eight times as large, in r²SCAN at the lower cutoff, 61 barriers moved by 0.10 eV (root mean square; 12% of their mean), and most where the defect rearranges the film widely. Nine more had saddles whose filled level lay over r²SCAN's conduction edge or within 0.3 eV of it, and at least four of those ionised. Even with their electrons kept at the defect, the nine fell by 25% on average (17% in HSE06 at those structures), and two by over 75%. We found no measured barrier or rate that is known to be this defect's, so these values are unchecked. Models of films' anneals and transistors' drift that were built on like calculations have missed their tests against measurements."], "members": [{"member": "cell 2, site 107 (In3Zn)"}, {"member": "cell 2, site 155 (In2GaZn)", "r²SCAN": 1.17, "HSE06": 1.12, "DD-PBE0": 1.12, "HISS": 1.14, "HSE06, relaxed": 1.11}, {"member": "cell 3, site 115 (In3Zn)", "r²SCAN": 1.92, "HSE06": 1.85, "DD-PBE0": 1.85, "HISS": 1.88, "HSE06, relaxed": 1.83}, {"member": "cell 3, site 140 (GaZn2)", "r²SCAN": 2.7, "HSE06": 2.75, "DD-PBE0": 2.78, "HISS": 3.02, "HSE06, relaxed": 2.74}, {"member": "cell 3, site 146 (InGaZn)", "r²SCAN": 2.29, "HSE06": 2.23, "DD-PBE0": 2.2, "HISS": 2.0, "HSE06, relaxed": 2.19}, {"member": "cell 4, site 79 (In2Ga)", "r²SCAN": 1.95, "HSE06": 1.97, "DD-PBE0": 1.99, "HISS": 2.09, "HSE06, relaxed": 1.97}, {"member": "cell 5, site 146 (InGaZn)", "r²SCAN": 2.19, "HSE06": 2.32, "DD-PBE0": 2.36, "HISS": 2.57, "HSE06, relaxed": 2.3}, {"member": "cell 5, site 92 (In3Ga)", "r²SCAN": 1.82, "HSE06": 1.92, "DD-PBE0": 1.95, "HISS": 2.17, "HSE06, relaxed": 1.92}, {"member": "cell 6, site 131 (In3)", "r²SCAN": 1.69, "HSE06": 1.72, "DD-PBE0": 1.72, "HISS": 1.8, "HSE06, relaxed": 1.72}, {"member": "cell 7, site 149 (In3Zn)", "r²SCAN": 0.97, "HSE06": 0.97, "DD-PBE0": 0.98, "HISS": 1.03, "HSE06, relaxed": 0.98}, {"member": "cell 7, site 160 (Ga2Zn)", "r²SCAN": 1.45, "HSE06": 1.53, "DD-PBE0": 1.54, "HISS": 1.7, "HSE06, relaxed": 1.52}, {"member": "cell 7, site 90 (InGa2)", "r²SCAN": 1.57, "HSE06": 1.66, "DD-PBE0": 1.68, "HISS": 1.85, "HSE06, relaxed": 1.66}, {"member": "cell 8, site 126 (InGa2)", "r²SCAN": 0.54, "HSE06": 0.52, "DD-PBE0": 0.53, "HSE06, relaxed": 0.51}, {"member": "cell 8, site 147 (InGa2Zn)", "r²SCAN": 1.67, "HSE06": 1.74, "DD-PBE0": 1.76, "HISS": 1.89, "HSE06, relaxed": 1.75}]}]}